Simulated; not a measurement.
{"formula": "Mg2Ti7O15", "space_group": "P2_1/m", "property": "relaxed structure and formation energy", "method": {"name": "r²SCAN+U (U = 1.4 eV on Ti)", "program": "dft", "known_error": "On oxides and halides with a U in our tests, it missed measured formation enthalpies by 0.03 eV per atom and volumes by 1% on average. Its competing phases and elements may have used any of our builds. Put on one zero, their energies agreed within 0.13 meV per atom in nine of ten, but about one magnetic run in fifty ended in another state."}, "notes": ["A learned potential took the relaxation's first steps, and DFT finished it. No distortion of lower symmetry was looked for, except any that an order of spins or orbitals brings, so the crystal may be unstable against one.", "The hull is built from a list of measured and predicted phases of these elements, in the same method. Most of those were relaxed by a learned potential and then loosely by DFT, which in a few left the potential's cell as it was.", "The energies of the metals with a U, and of O₂, F₂ and Cl₂, each have a shift that is fitted to measured formation enthalpies.", "A label such as Mg1 counts that element's sites, in the structure's order.", "The formation energy is relative to hcp Mg, Ti's fitted energy and O₂'s fitted energy.", "Our list of phases has no other structure of this formula, so none was compared.", "The relaxed crystal is itself among the listed phases, one from the Materials Project.", "r²SCAN+U can choose the wrong magnetic order, or give one to a crystal that really has none.", "A U can give moments to a compound with one d electron that really has none, as it does the metal SrVO₃, and VO₂, whose ions really pair."], "caution": "Some of these results are doubtful; see the notes after them.", "structure": {"cell": {"a": 5.231, "b": 10.017, "c": 10.608, "beta": 96.33}, "sites": [["Mg", "2e", 0.0085, 0.25, 0.3975], ["Mg", "2e", 0.6756, 0.25, 0.0656], ["Ti", "2e", 0.3426, 0.25, 0.7319], ["Ti", "4f", 0.1086, 0.5626, 0.3802], ["Ti", "4f", 0.2248, 0.0635, 0.9572], ["Ti", "4f", 0.4419, 0.5681, 0.7116], ["O", "2e", 0.0396, 0.25, 0.5949], ["O", "2e", 0.3662, 0.25, 0.9246], ["O", "2e", 0.7015, 0.25, 0.2592], ["O", "4f", 0.0755, 0.6129, 0.9836], ["O", "4f", 0.1506, 0.0672, 0.7716], ["O", "4f", 0.1881, 0.5642, 0.5625], ["O", "4f", 0.2557, 0.112, 0.3482], ["O", "4f", 0.4104, 0.6163, 0.318], ["O", "4f", 0.478, 0.0643, 0.1027]], "relaxed_in": "r²SCAN+U (U = 1.4 eV on Ti)", "before_relaxation": {"source": "a calculated one from the Materials Project", "space_group": "P2_1/m", "cell": {"a": 5.216, "b": 10.001, "c": 10.62, "beta": 96.14}, "sites": [["Mg", "2e", 0.0089, 0.25, 0.3981], ["Mg", "2e", 0.675, 0.25, 0.0649], ["Ti", "2e", 0.3418, 0.25, 0.7311], ["Ti", "4f", 0.107, 0.5619, 0.3799], ["Ti", "4f", 0.2251, 0.0629, 0.9567], ["Ti", "4f", 0.4396, 0.5685, 0.7129], ["O", "2e", 0.0413, 0.25, 0.5962], ["O", "2e", 0.3708, 0.25, 0.9205], ["O", "2e", 0.7041, 0.25, 0.2593], ["O", "4f", 0.0757, 0.6137, 0.9841], ["O", "4f", 0.1498, 0.0674, 0.7709], ["O", "4f", 0.186, 0.5647, 0.5628], ["O", "4f", 0.2581, 0.1122, 0.3483], ["O", "4f", 0.4139, 0.6181, 0.3174], ["O", "4f", 0.4776, 0.0659, 0.1035]]}}, "values": {"formation_energy_eV_per_atom": -3.255, "energy_above_hull_meV_per_atom": 0, "band_gap_eV": 0.0, "states_at_fermi_level_per_eV_per_atom": 0.07, "unenhanced_sommerfeld_coefficient_mJ_per_K2_per_mol_of_atoms": 0.17, "density_g_per_cm3": 3.75, "volume_Å3_per_atom": 11.51, "magnetic_order": "ferromagnetic", "kind_of_order_is_decided_in_this_method": false, "net_moment_μB_per_formula_unit": 2.0, "dimensions_of_bonding": 3, "is_polar": false, "nearest_neighbours_Å": {"Ti–O": 1.82, "Mg–O": 2.0}, "neighbours": {"Mg1 and Mg2": "6 O at 2.00 to 2.19 Å", "Ti1": "6 O (2 at 1.97, 2 at 2.03 and 2 at 2.15 Å)", "Ti2, Ti3 and Ti4": "6 O at 1.82 to 2.19 Å [TiO₆ octahedron, uneven bonds, angles 77 to 105°]", "O1 and O2": "3 Ti at 2.03 to 2.06 Å and 1 Mg at 2.08 Å", "O3": "2 Ti at 2.01 Å and 2 Mg at 2.04 and 2.05 Å", "O4 and O7": "2 Ti at 1.82 to 1.97 Å and 1 Mg at 2.00 Å", "O5": "4 Ti at 1.96 to 2.19 Å", "O6 and O9": "3 Ti at 1.92 to 2.16 Å and 1 Mg at 2.18 to 2.19 Å", "O8": "3 Ti (1 at 1.86, 1 at 1.97 and 1 at 2.04 Å)"}, "shortest_distances_of_other_pairs_Å": {"Ti–Ti": 2.91, "Mg–Ti": 3.1, "Mg–Mg": 3.75}, "lowest_mixture_of_other_formulas": [{"formula": "Mg3Ti9O20", "space_group": "Cm", "share_of_atoms": 0.833, "formation_energy_eV_per_atom": -3.258, "structure_is_from": "the Materials Project"}, {"formula": "MgTi11O20", "space_group": "Cm", "share_of_atoms": 0.167, "formation_energy_eV_per_atom": -3.236, "structure_is_from": "the Materials Project"}], "energy_above_that_mixture_meV_per_atom": -1}, "notes_on_the_results": {"notes": ["The states at the Fermi level are averaged over about 0.1 eV. Its bands overlap so little that this average may be what gives it most of them, so they and the Sommerfeld coefficient are only rough.", "Through its 6 O, each Mg shares edges with 6 Ti, and corners with 1 Mg (Mg–O–Mg 133°) and 3 Ti. Through its 6 O, Ti1 shares edges with 6 Ti, and corners with 2 Mg and 2 Ti (Ti–O–Ti 154°). Through its 6 O, Ti2 shares edges with 2 Mg and 4 Ti, and corners with 4 Ti (Ti–O–Ti 131 to 154°). Through their 6 O, Ti3 and Ti4 each share edges with 2 Mg and 4 Ti, and corners with 1 Mg and 3 Ti (Ti–O–Ti 130 to 150°).", "The magnetic order is undecided, since the lowest states are too close to rank with confidence.", "Occupations of the d shells' natural orbitals, out of 1 for each spin, with U = 1.4 eV on Ti: Ti1, majority 0.90, 0.22, 0.19, 0.16, 0.11 and minority 0.20, 0.19, 0.13, 0.10, 0.08; Ti2, majority 0.36, 0.29, 0.26, 0.19, 0.14 and minority 0.27, 0.26, 0.16, 0.14, 0.13; Ti3, majority 0.30, 0.27, 0.22, 0.19, 0.15 and minority 0.29, 0.27, 0.19, 0.15, 0.14; Ti4, majority 0.38, 0.28, 0.26, 0.18, 0.15 and minority 0.27, 0.25, 0.17, 0.15, 0.12.", "The electrons with a U may settle in several states, and this is the lowest that a search found in this cell.", "Any gap is under 0.05 eV, as the valence and conduction bands touch or nearly do.", "The crystal comes out as a metal with its U, which suits insulators: a U favours moments, and an order of charges or orbitals that would open a gap can be missed."]}, "run_times": {"relaxation_and_ground_state": ["The learned potential PET-MAD, first guess at the structure, which DFT may not use (48 atoms): 14 s on 4 vCPUs (Intel Xeon).", "r²SCAN+U single point, 20 runs: from 16 s (48 atoms, 60 k-points, light settings) to 6.8 min (48 atoms, 60 k-points, spin-polarised, light settings) on 16 vCPUs (AMD EPYC), summing to 29 min.", "r²SCAN+U single point, 3 runs (48 atoms, spin-polarised): from 27 s (12 k-points, light settings) to 86 s (20 k-points) on 4 vCPUs (Intel Xeon), summing to 2.4 min.", "r²SCAN+U single point (48 atoms, 200 k-points, spin-polarised): 6 s on one H100 GPU.", "r²SCAN+U search for the lowest filling of the orbitals, 2 runs (48 atoms, 4 k-points, spin-polarised, light settings): 26 s to 3.4 min each on 4 vCPUs.", "r²SCAN+U relaxation, 4 runs (spin-polarised): from 69 s (48 atoms, 72 k-points, 6 steps) to 3.2 min (96 atoms, 36 k-points, 7 steps) on 16 vCPUs, summing to 9.1 min.", "r²SCAN+U single point, 4 runs (48 atoms, 60 k-points, spin-polarised, light settings): 72 s to 2.9 min each on 16 vCPUs, summing to 8.4 min.", "r²SCAN+U single point with band energies, 2 runs (48 atoms, 200 k-points, spin-polarised): 91 s (bands at 30 k-points) and 4.0 min (bands at 150 k-points) on 16 vCPUs (AMD EPYC).", "r²SCAN+U single point with band energies (48 atoms, 200 k-points, bands at 31 k-points, spin-polarised): 6 s on one H100 GPU.", "Together these used 14 vCPU-hours and 12 s of an H100."]}}